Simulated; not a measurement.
{"property": "hyperfine couplings of a paramagnetic defect, as ESR and ENDOR would see them", "host": "α-Al₂O₃", "formula": "Al2O3", "defect": "Co on a site of Al", "symbol": "Co_Al", "charge": -2, "spin_S": "1", "method": "Every coupling is calculated by DFT, and not measured, in the plane-wave PAW program VASP 6.6.1 (a patched build), with the tensors as in Szász, Hornos, Marsman and Gali (Phys. Rev. B 88, 075202). Each is under its method's name: the screened hybrid HSE06; DD-PBE0, an unscreened hybrid with a share of 1/ε∞ = 0.322 of exact exchange (with ε∞ from r²SCAN in our DFT code); the meta-GGA r²SCAN; or the GGA PBEsol. With less exact exchange a trapped carrier tends to spread further. The cell has 190 sites, on r²SCAN's lattice from our DFT code, with the Γ point alone, a cutoff of 400 eV and the PAW files Al_GW, Co_pv and O. The starting structure and the spin came from an earlier search over sites, shapes and spins, in r²SCAN and HSE06 in our DFT code. HSE06 relaxed it at that spin, aiming at forces under 0.05 eV/Å. Each method was then made self-consistent at that one structure and spin, from HSE06's orbitals. The contact term includes VASP's perturbative term for the core's polarisation at Co and O, which VASP finds with a GGA's potential in every method. It leaves out the frozen core's polarisation at Al. No zero-field splitting is given, since this method can't give one for spins on heavier atoms or on separate anions. The calculation is scalar-relativistic, with no spin–orbit coupling, and so has no g shift and no orbital term. It has no vibrations either. Nuclear spins, moments and abundances are from EasySpin's table, after Stone (IAEA INDC(NDS)-0658 and 0650).", "lab_check": "For transition-metal guests' own nuclei, the method missed its check against 28 measured couplings: HSE06's median error in a coupling's size was 39%, with 8 within 30%. DD-PBE0's was 39%, r²SCAN's 51% and PBEsol's 48%. Even the 16 d³ and d⁵ ions of V to Fe, which have little orbital moment, were all too small in size in HSE06, by 30 to 57%. The 5 d⁷ and d⁸ ions of Co, Ni and Cu, whose orbital term is left out, were all too large, by 15 to 216%. For nuclei other than transition-metal guests' own, the method passed its check against 73 measured couplings of 45 centres: HSE06's median error in a coupling's size was 7%, with 65 within 30%. DD-PBE0's was 7%, r²SCAN's 10% and PBEsol's 19%. HSE06's median error in 16 measured quadrupole couplings' sizes was 8%, and 58 of 71 centres had the point group of their source's model. Signs weren't checked, and many of the measured values were read from abstracts or from others' tables. Another 8 measured centres have no finished calculation.", "known_error": "In tests in HSE06 on a few centres, the largest coupling of the atom with the most spin changed by up to 7% in a cell twice as large (5 centres, in SiC, AlN, Si₃N₄ and HfO₂), by up to 3% with a higher cutoff and finer grids (9 centres), and by under 1% when relaxed further (10). In the first two of those tests, weaker couplings changed by up to 11% and 6%. All of those were at the Γ point. For five more centres in smaller cells of InGaZnO₄, In₂O₃ and ZnO, three of them at a mean-value point, the higher cutoff and finer grids changed none by over 4%. In narrower gaps the spin reaches further, and the errors are larger: for Se⁺ in Si, in PBEsol, 512 sites on a mesh changed the nearest Si's coupling by about 20%, and a weaker one by over a factor of two. Each PAW file was tested on a few small radicals or free ions, against all-electron X2C in PySCF in the same functional, with the coupling's operator by our own code. Each isotope below has VASP's error in a for the worst test with s-like spin, and for the worst with pure p or d spin, whose a comes from polarisation alone, where there was such a test. Those errors are percentages of the all-electron HSE06 value, and a positive one lies on the side away from zero. With p or d spin, much of r²SCAN's and PBEsol's difference from HSE06 in a is this error in the core's treatment, so b and the atoms' spins compare the functionals more fairly. The field gradients weren't tested in that way. Quadrupole couplings of B, Zn, Ga, Ge and In may be somewhat off. Searching 47 defects again, with three times the random moves, found a state that was over 0.1 eV lower at 5 of their 154 stable charges (3%), all in oxides.", "definitions": "Couplings are for H = S·A·I, with the state's whole spin S, and include the sign of the isotope's magnetic moment. The isotropic part a is the contact term. The axial part b is half of the dipolar principal value of largest size, so an axial tensor has a + 2b along its axis and a − b across it. At g = 2, 28.0 MHz splits a line by 1 mT. Vzz is the electric field gradient's principal value of largest size, and η is |Vxx − Vyy|/|Vzz|. In the methods other than HSE06, b and Vzz are from the principal values whose axes lie nearest to HSE06's. An atom's spin is the net spin, in electrons, of all the space that is nearer to it than to any other atom, so a vacancy's is shared among its neighbours. The parts by angular momentum are those within its PAW sphere, which misses much of a diffuse orbital and can take in some of a neighbour's. Places are in Å from the defect's middle. They and the axes are in the Cartesian frame of the primitive cell below. A small v is a vacancy.", "notes": ["Spin lies in the d shell of Co. Except in high-spin d⁵ and octahedral d³, the missing orbital term can change its couplings by up to a factor of three, or even their sign.", "The quadrupole coupling of Al may be somewhat too small, through its PAW file."], "structure_in_HSE06": {"in_words": "One Co lies on a 6-fold site of Al, with 6 O at 2.04 to 2.18 Å and 1 Al at 2.60 Å.", "atoms_as_element_x_y_z_spin": ["Co 0.00 0.00 0.00 1.89", "O 1.86 -0.14 0.84 0.01", "O -1.05 -1.54 0.84 0.01", "O -0.81 1.68 0.84 0.01", "O -1.56 -0.02 -1.52 0.02", "O 0.79 -1.34 -1.52 0.02", "O 0.76 1.36 -1.52 0.02"]}, "spin_on_all_atoms_by_element": {"HSE06": {"Al": -0.01, "Co": 1.89, "O": 0.12}, "DD-PBE0": {"Al": -0.01, "Co": 1.9, "O": 0.11}, "r²SCAN": {"Al": 0.0, "Co": 1.86, "O": 0.14}, "PBEsol": {"Al": 0.0, "Co": 1.83, "O": 0.18}}, "isotopes": {"⁵⁹Co": {"I": "7/2", "γ/2π_MHz/T": 10.077, "Q_barn": 0.42, "natural_abundance_percent": 100.0, "tests_on_radicals": {"with pure d spin": {"all_electron_a_in_HSE06_MHz": -307, "VASP's_error_percent": {"HSE06": 6, "r²SCAN": 34, "PBEsol": 7}}}}, "¹⁷O": {"I": "5/2", "γ/2π_MHz/T": -5.774, "Q_barn": -0.0256, "natural_abundance_percent": 0.038, "tests_on_radicals": {"with s-like spin": {"all_electron_a_in_HSE06_MHz": -275, "VASP's_error_percent": {"HSE06": 3, "r²SCAN": 15, "PBEsol": 6}}, "with pure p spin": {"all_electron_a_in_HSE06_MHz": -58.8, "VASP's_error_percent": {"HSE06": 5, "r²SCAN": 69, "PBEsol": 19}}, "VASP's_error_in_b_in_HSE06_percent": 2}}, "²⁷Al": {"I": "5/2", "γ/2π_MHz/T": 11.103, "Q_barn": 0.1466, "natural_abundance_percent": 100.0, "tests_on_radicals": {"with s-like spin": {"all_electron_a_in_HSE06_MHz": 640, "VASP's_error_percent": {"HSE06": -1, "r²SCAN": -5, "PBEsol": 0}}, "with pure p spin": {"all_electron_a_in_HSE06_MHz": -118, "VASP's_error_percent": {"HSE06": 4, "r²SCAN": 11, "PBEsol": -4}}, "VASP's_error_in_b_in_HSE06_percent": 0}}}, "about_the_shells": "No symmetry was imposed on the runs. The approximate point group has those of the crystal's operations that keep the nearby atoms within 0.07 Å (0.2 Å in a flexible network, if its bonds match), and the main spins and their couplings within 15%, in HSE06 or on a mesh if one was run. Spins and tensors are averaged over it, since the supercell and its k-point often have less symmetry than the defect. Where they split like nuclei by more than that, the group found is too low. A shell is the nuclei of one element that lie about as far from the defect's middle and whose principal values match within about 5% of the largest, by symmetry or by chance. Its values are their mean, and its place, neighbours and axis are those of one of them. Only the defect's own atoms, those with the most spin and the most strongly coupled are given, and none that lies nearly as close to the defect's image in the next cell. The values are for one frozen structure, whose spin can be gathered on fewer atoms than ESR finds. A real centre that hops or tunnels between like distortions shows their average, and one on another of the host's sites may differ.", "approximate_point_group": "C3", "shells": [{"nucleus": "⁵⁹Co", "count": 1, "role": "the defect's own and the one with the most spin in HSE06", "place_Å": "0.00 0.00 0.00", "neighbours": "6 O at 2.04 to 2.18 Å", "spin_on_each_atom": {"HSE06": 1.885, "DD-PBE0": 1.895, "r²SCAN": 1.861, "PBEsol": 1.826}, "spin_in_its_sphere_in_HSE06": {"s": 0.003, "p": 0.009, "d": 1.883}, "isotropic_a_MHz": {"HSE06": -183, "DD-PBE0": -189, "r²SCAN": -163, "PBEsol": -161}, "core's_part_of_a_in_HSE06_MHz": -234, "axial_b_MHz": {"HSE06": -4.26, "DD-PBE0": -4.33, "r²SCAN": -3.03, "PBEsol": -4.07}, "principal_values_in_HSE06_MHz": [-192, -179, -179], "axis_of_b_in_HSE06": "0.00 0.00 1.00", "quadrupole_coupling_eQVzz/h_MHz": {"HSE06": 5.52, "DD-PBE0": 6.07, "r²SCAN": 9.02, "PBEsol": 2.71}, "η_in_HSE06": 0.0}, {"nucleus": "¹⁷O", "count": 3, "place_Å": "-1.56 -0.02 -1.52", "from_the_nearest_atom_with_the_most_spin_Å": 2.18, "neighbours": "3 Al at 1.78 to 1.90 Å and 1 Co at 2.18 Å", "spin_on_each_atom": {"HSE06": 0.024, "DD-PBE0": 0.023, "r²SCAN": 0.027, "PBEsol": 0.033}, "spin_in_its_sphere_in_HSE06": {"s": 0.004, "p": 0.017}, "isotropic_a_MHz": {"HSE06": -18.2, "DD-PBE0": -17.8, "r²SCAN": -19.9, "PBEsol": -20.7}, "core's_part_of_a_in_HSE06_MHz": 1.33, "axial_b_MHz": {"HSE06": -2.9, "DD-PBE0": -2.83, "r²SCAN": -3.04, "PBEsol": -3.44}, "principal_values_in_HSE06_MHz": [-24.0, -15.4, -15.3], "axis_of_b_in_HSE06": "0.63 0.07 0.78", "quadrupole_coupling_eQVzz/h_MHz": {"HSE06": 2.64, "DD-PBE0": 2.68, "r²SCAN": 2.47, "PBEsol": 2.28}, "η_in_HSE06": 0.6}, {"nucleus": "¹⁷O", "count": 3, "place_Å": "-0.81 1.68 0.84", "from_the_nearest_atom_with_the_most_spin_Å": 2.04, "neighbours": "3 Al at 1.77 to 1.87 Å and 1 Co at 2.04 Å", "spin_on_each_atom": {"HSE06": 0.015, "DD-PBE0": 0.013, "r²SCAN": 0.018, "PBEsol": 0.023}, "spin_in_its_sphere_in_HSE06": {"s": 0.003, "p": 0.011}, "isotropic_a_MHz": {"HSE06": -13.2, "DD-PBE0": -12.9, "r²SCAN": -13.9, "PBEsol": -14.3}, "core's_part_of_a_in_HSE06_MHz": 0.86, "axial_b_MHz": {"HSE06": -2.5, "DD-PBE0": -2.44, "r²SCAN": -2.66, "PBEsol": -3.02}, "principal_values_in_HSE06_MHz": [-18.2, -10.7, -10.6], "axis_of_b_in_HSE06": "-0.41 0.87 0.27", "quadrupole_coupling_eQVzz/h_MHz": {"HSE06": 2.25, "DD-PBE0": 2.28, "r²SCAN": 2.14, "PBEsol": 2.0}, "η_in_HSE06": 0.68}, {"nucleus": "²⁷Al", "count": 1, "place_Å": "0.00 0.00 -2.60", "from_the_nearest_atom_with_the_most_spin_Å": 2.6, "neighbours": "6 O at 1.90 to 1.93 Å", "spin_on_each_atom": {"HSE06": -0.003, "DD-PBE0": -0.003, "r²SCAN": -0.003, "PBEsol": -0.003}, "spin_in_its_sphere_in_HSE06": {"p": -0.001, "d": -0.001}, "isotropic_a_MHz": {"HSE06": -1.22, "DD-PBE0": -1.16, "r²SCAN": -1.44, "PBEsol": -1.76}, "axial_b_MHz": {"HSE06": 0.99, "DD-PBE0": 1.0, "r²SCAN": 0.98, "PBEsol": 0.93}, "principal_values_in_HSE06_MHz": [-2.21, -2.21, 0.76], "axis_of_b_in_HSE06": "0.00 0.00 1.00", "quadrupole_coupling_eQVzz/h_MHz": {"HSE06": 1.17, "DD-PBE0": 1.22, "r²SCAN": 0.98, "PBEsol": 0.97}, "η_in_HSE06": 0.0}, {"nucleus": "²⁷Al", "count": 3, "place_Å": "0.00 2.66 -0.53", "from_the_nearest_atom_with_the_most_spin_Å": 2.72, "neighbours": "6 O at 1.80 to 2.08 Å", "spin_on_each_atom": {"HSE06": -0.002, "DD-PBE0": -0.002, "r²SCAN": -0.002, "PBEsol": -0.002}, "spin_in_its_sphere_in_HSE06": {"p": -0.001, "d": -0.001}, "isotropic_a_MHz": {"HSE06": -0.96, "DD-PBE0": -0.92, "r²SCAN": -1.14, "PBEsol": -1.37}, "axial_b_MHz": {"HSE06": 0.92, "DD-PBE0": 0.93, "r²SCAN": 0.92, "PBEsol": 0.89}, "principal_values_in_HSE06_MHz": [-1.9, -1.85, 0.89], "axis_of_b_in_HSE06": "0.01 0.98 -0.19", "quadrupole_coupling_eQVzz/h_MHz": {"HSE06": -3.07, "DD-PBE0": -3.11, "r²SCAN": -2.91, "PBEsol": -2.94}, "η_in_HSE06": 0.74}, {"nucleus": "²⁷Al", "count": 3, "place_Å": "-2.39 1.38 -2.25", "from_the_nearest_atom_with_the_most_spin_Å": 3.56, "neighbours": "6 O at 1.78 to 2.00 Å", "spin_on_each_atom": {"HSE06": 0.001, "DD-PBE0": 0.001, "r²SCAN": 0.001, "PBEsol": 0.001}, "isotropic_a_MHz": {"HSE06": 0.75, "DD-PBE0": 0.64, "r²SCAN": 1.02, "PBEsol": 1.22}, "axial_b_MHz": {"HSE06": 0.42, "DD-PBE0": 0.42, "r²SCAN": 0.42, "PBEsol": 0.42}, "principal_values_in_HSE06_MHz": [1.6, 0.49, 0.17], "axis_of_b_in_HSE06": "0.64 -0.53 0.56", "quadrupole_coupling_eQVzz/h_MHz": {"HSE06": -5.91, "DD-PBE0": -5.97, "r²SCAN": -5.67, "PBEsol": -5.66}, "η_in_HSE06": 0.43}, {"nucleus": "²⁷Al", "count": 3, "place_Å": "-2.37 1.37 1.61", "from_the_nearest_atom_with_the_most_spin_Å": 3.18, "neighbours": "6 O at 1.77 to 2.02 Å", "spin_on_each_atom": {"HSE06": 0.0, "DD-PBE0": 0.0, "r²SCAN": 0.0, "PBEsol": 0.0}, "isotropic_a_MHz": {"HSE06": -0.66, "DD-PBE0": -0.66, "r²SCAN": -0.61, "PBEsol": -0.63}, "axial_b_MHz": {"HSE06": 0.62, "DD-PBE0": 0.62, "r²SCAN": 0.61, "PBEsol": 0.6}, "principal_values_in_HSE06_MHz": [-1.33, -1.23, 0.58], "axis_of_b_in_HSE06": "0.74 -0.45 -0.51", "quadrupole_coupling_eQVzz/h_MHz": {"HSE06": -6.26, "DD-PBE0": -6.33, "r²SCAN": -6.02, "PBEsol": -6.01}, "η_in_HSE06": 0.45}, {"nucleus": "¹⁷O", "count": 3, "place_Å": "3.90 -1.42 0.79", "from_the_nearest_atom_with_the_most_spin_Å": 4.23, "neighbours": "4 Al at 1.81 to 2.08 Å", "spin_on_each_atom": {"HSE06": 0.001, "DD-PBE0": 0.001, "r²SCAN": 0.001, "PBEsol": 0.002}, "spin_in_its_sphere_in_HSE06": {"p": 0.001}, "isotropic_a_MHz": {"HSE06": -0.89, "DD-PBE0": -0.81, "r²SCAN": -1.11, "PBEsol": -1.38}, "core's_part_of_a_in_HSE06_MHz": 0.03, "axial_b_MHz": {"HSE06": -0.18, "DD-PBE0": -0.17, "r²SCAN": -0.19, "PBEsol": -0.21}, "principal_values_in_HSE06_MHz": [-1.25, -0.74, -0.69], "axis_of_b_in_HSE06": "0.89 -0.45 0.07", "quadrupole_coupling_eQVzz/h_MHz": {"HSE06": 2.2, "DD-PBE0": 2.2, "r²SCAN": 2.08, "PBEsol": 2.05}, "η_in_HSE06": 0.91}], "agreement_between_methods": {"about": "Each is against HSE06. The overlap is 1 − Σ|s − s′|/Σ(|s| + |s′|) over all atoms, and is 1 where their spins are the same. The counts and the mean are over the shells above that have a principal value of 5 MHz or more in HSE06, and the mean is of the changes' sizes, in the principal value whose axis lies nearest to that of HSE06's largest.", "DD-PBE0": {"overlap_of_the_atoms'_spins": 1.0, "shells_with_the_same_sign_of_a": "3 of 3", "same_strongest_shell": true, "mean_change_in_the_largest_principal_value_percent": 3}, "r²SCAN": {"overlap_of_the_atoms'_spins": 0.99, "shells_with_the_same_sign_of_a": "3 of 3", "same_strongest_shell": true, "mean_change_in_the_largest_principal_value_percent": 9}, "PBEsol": {"overlap_of_the_atoms'_spins": 0.97, "shells_with_the_same_sign_of_a": "3 of 3", "same_strongest_shell": true, "mean_change_in_the_largest_principal_value_percent": 13}}, "host_crystal": {"space_group": "R-3c", "primitive_cell_Å": ["-4.7596 0.0000 0.0000", "2.3798 -4.1219 0.0000", "-2.3798 1.3740 4.3321"], "supercell_matrix": [[-2, -3, -1], [0, 2, -1], [3, 0, -1]], "nearest_image_Å": 12.7}, "run_times": ["a rough start in PBEsol or PBEsol+U, an HSE06 relaxation, and the couplings in HSE06 and then in the three other methods, in VASP (190 atoms): 3,124 s on 16 vCPUs (AMD EPYC)."]}